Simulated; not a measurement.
{"formula": "Cu3(TeO3)2Br2", "space_group": "C2/m", "property": "magnetic ground state among collinear orders", "method": {"name": "r²SCAN+U+rVV10 (U = 3 eV on Cu)", "program": "dft", "known_error": "It can choose the wrong order, or give one to a crystal that really has none, and on three antiferromagnets of divalent Cu in our tests, r²SCAN with a U made the strongest coupling 1.3 to 1.9 times the measured one. Its competing phases and elements may have used one too. Put on one zero, their energies agreed within 0.13 meV per atom in nine of ten, but about one magnetic run in fifty ended in another state."}, "notes": ["The moments are spins alone, and a site's is that within a sphere whose radius is about 0.4 of its atom's shortest bond.", "A label such as Cu1 counts that element's sites, in the structure's order.", "The values with spin–orbit coupling rest on a further run, with no atom moved and the spins started along c. All the others leave it out.", "In our tests on ten oxides and oxychlorides of divalent Cu, the gap in r²SCAN with a U missed measured ones by 0.4 eV on average, and was from 1.0 too narrow to 0.4 too wide."], "caution": "Some of these results are doubtful; see the notes after them.", "values": {"magnetic_order": "antiferromagnetic", "kind_of_order_is_decided_in_this_method": true, "net_moment_μB_per_formula_unit": 0.0, "site_moments_μB": {"Cu1": [0.66, -0.66], "Cu2": [0.68, -0.68], "Br": [0.04, -0.04], "O1": [0.05, -0.05]}, "with_spin_orbit": {"sizes_of_spin_moments_μB": {"Cu": 0.67}}, "without_it_on_the_same_k_points": {"sizes_of_spin_moments_μB": {"Cu": 0.68}}, "list_of_orders": [{"order": "the ground state's order (spins opposed in none of the Cu2–Cu2 pairs at 3.11 Å, all of the Cu1–Cu2 pairs at 3.49 Å, none at 3.68 Å and 4/5 of the Cu2–Cu2 pairs at 5.61 Å)", "energy_meV_per_magnetic_atom": -49}, {"order": "spins opposed in none of the Cu2–Cu2 pairs at 3.11 Å, all of the Cu1–Cu2 pairs at 3.49 Å, all at 3.68 Å and 1/5 of the Cu2–Cu2 pairs at 5.61 Å", "energy_meV_per_magnetic_atom": -48}, {"order": "spins opposed in none of the Cu2–Cu2 pairs at 3.11 Å, all of the Cu1–Cu2 pairs at 3.49 Å, none at 3.68 Å and all of the Cu2–Cu2 pairs at 5.61 Å", "energy_meV_per_magnetic_atom": -47}, {"order": "spins opposed in all of the Cu2–Cu2 pairs at 3.11 Å, half of the Cu1–Cu2 pairs at 3.49 Å, all at 3.68 Å and 2/5 of the Cu2–Cu2 pairs at 5.61 Å", "energy_meV_per_magnetic_atom": -33}, {"order": "parallel spins", "energy_meV_per_magnetic_atom": 0}]}, "structure": {"cell": {"a": 9.301, "b": 6.258, "c": 8.145, "beta": 108.22}, "sites": [["Cu", "2a", 0, 0, 0], ["Cu", "4i", 0.4149, 0, 0.138], ["Te", "4i", 0.1603, 0, 0.7359], ["Br", "4i", 0.2883, 0, 0.3613], ["O", "4i", 0.3601, 0, 0.871], ["O", "8j", 0.0833, 0.1961, 0.8682]], "relaxed_in": "r²SCAN+U+rVV10 (U = 3 eV on Cu)", "starting_structure": "a measured one from the Crystallography Open Database"}, "ground_state": {"method": "r²SCAN+U+rVV10", "program": "dft", "energy_above_hull_meV_per_atom": 12}, "notes_on_the_results": {"notes": ["By their coarse meshes of k-points, the list's energies can be several meV off.", "Spins are parallel out to 3.13 Å, and opposed in all of the Cu1–Cu2 pairs at 3.50 Å and in none at 3.67 Å. The spins form alternating (010) layers, 3.1 Å apart.", "This is the lowest state found from 15 collinear starts. The list's distances and energies, per Cu, are from rougher runs with fewer k-points, on the structure relaxed from parallel spins. With the two compared states relaxed and with the full k-points, this state lies 51 meV per Cu below parallel spins. The list leaves out further states, from −46 up.", "The electrons with a U may settle in several states, and this is the lowest that a search found in this cell."]}}